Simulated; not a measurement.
{"formula": "BaIrO3", "space_group": "C2/c", "property": "shifts of the vibrations at Γ with pressure", "method": {"name": "harmonic modes at Γ, from force constants by displacements in r²SCAN, in cells with 2% less and more volume, with the shape and atoms relaxed, in the same magnetic order", "program": "The DFT code, with our own scripts for the modes and their slopes", "known_error": "In our only test on a metal, Sb, the slope was nearly twice the measured one, while in 14 insulators without moments, half of 62 measured slopes, all under 10 cm⁻¹ per GPa, were met within 0.4."}, "notes": ["A Grüneisen parameter is −d ln ν/d ln V, and a slope is that times the frequency over the bulk modulus, both at zero pressure and 0 K.", "Under 50 cm⁻¹ neither a Grüneisen parameter nor a slope counts as a value, since a small error in the forces can change them much.", "In our tests, two codes' Grüneisen parameters differed by up to 0.15 for lines above 170 cm⁻¹, and mostly by up to 0.4 for those from 90 to 150, and none under 90 was compared. For a line near 90 cm⁻¹ that pressure softens fast, they were −5.9 and −4.4.", "In our tests on 20 non-magnetic metals in r²SCAN, 1.5 times the k-points along each axis changed the highest line's Grüneisen parameter by 3% or less in 18, and by 10 and 14% in the other two.", "The cell's angles change too, so the axes' changes needn't add up to the volume's.", "The k-points can move a metal's low modes far: in our tests a denser mesh raised one by half in one metal, and made a large imaginary one real in another.", "The values leave out spin–orbit coupling.", "The remaining notes are on the crystal's structure and ground state.", "The measured crystal that matches it was made under high pressure, and may be only metastable at normal pressure.", "A real form can lie above another if it is made at high pressure or temperature. DFT can also misrank two forms, as r²SCAN puts rutile above anatase, and hcp Co above bcc.", "Without a U, r²SCAN can turn an insulating oxide or halide with moments into a metal.", "The magnetic orders were compared without spin–orbit coupling, which is strong on Ir, and can change which is lowest.", "r²SCAN can give a metal moments that are too large, or that the real one lacks, and can choose the wrong order."], "caution": "Some of these results are doubtful; see the notes after them.", "values": {"highest_mode_slope_cm-1_per_GPa": 10.3, "highest_mode_gruneisen_parameter": 2.34, "least_gruneisen_parameter_of_modes_from_50_cm-1": null, "modes": [{"frequency_cm-1": 38, "symmetry": "Ag", "allowed_in": "Raman", "gruneisen_parameter": null, "slope_cm-1_per_GPa": null, "kinetic_energy_and_motion": "O 46%, Ba 45%"}, {"frequency_cm-1": 40, "symmetry": "Bg", "allowed_in": "Raman", "gruneisen_parameter": null, "slope_cm-1_per_GPa": null, "kinetic_energy_and_motion": "O 46%, Ba 42%"}, {"frequency_cm-1": 49, "symmetry": "Au", "allowed_in": "infrared", "gruneisen_parameter": null, "slope_cm-1_per_GPa": null, "kinetic_energy_and_motion": "Ir 43%, Ba 40%, O 16%"}, {"frequency_cm-1": 51, "symmetry": "Bu", "allowed_in": "infrared", "gruneisen_parameter": 4.4, "slope_cm-1_per_GPa": 1.6, "kinetic_energy_and_motion": "Ir 41%, Ba 36%, O 23%"}, {"frequency_cm-1": 65, "symmetry": "Bg", "allowed_in": "Raman", "gruneisen_parameter": null, "slope_cm-1_per_GPa": null, "kinetic_energy_and_motion": "Ba 56%, Ir 26%, O 18%"}, {"frequency_cm-1": 77, "symmetry": "Ag", "allowed_in": "Raman", "gruneisen_parameter": null, "slope_cm-1_per_GPa": null, "kinetic_energy_and_motion": "O 40%, Ir 37%, Ba 23%"}, {"frequency_cm-1": 78, "symmetry": "Bg", "allowed_in": "Raman", "gruneisen_parameter": null, "slope_cm-1_per_GPa": null, "kinetic_energy_and_motion": "Ba 69%, O 16%, Ir 15%"}, {"frequency_cm-1": 78, "symmetry": "Bu", "allowed_in": "infrared", "gruneisen_parameter": 2.1, "slope_cm-1_per_GPa": 1.2, "kinetic_energy_and_motion": "Ba 83%"}, {"frequency_cm-1": 80, "symmetry": "Au", "allowed_in": "infrared", "gruneisen_parameter": null, "slope_cm-1_per_GPa": null, "kinetic_energy_and_motion": "O 49%, Ba 34%, Ir 17%"}, {"frequency_cm-1": 87, "symmetry": "Ag", "allowed_in": "Raman", "gruneisen_parameter": -0.7, "slope_cm-1_per_GPa": -0.4, "kinetic_energy_and_motion": "Ba 81%"}, {"frequency_cm-1": 88, "symmetry": "Au", "allowed_in": "infrared", "gruneisen_parameter": null, "slope_cm-1_per_GPa": null, "kinetic_energy_and_motion": "Ba 71%, O 16%"}, {"frequency_cm-1": 94, "symmetry": "Bu", "allowed_in": "infrared", "gruneisen_parameter": null, "slope_cm-1_per_GPa": null, "kinetic_energy_and_motion": "Ba 62%, Ir 19%, O 19%"}, {"frequency_cm-1": 95, "symmetry": "Bg", "allowed_in": "Raman", "gruneisen_parameter": 4.3, "slope_cm-1_per_GPa": 3.0, "kinetic_energy_and_motion": "O 80%"}, {"frequency_cm-1": 105, "symmetry": "Bg", "allowed_in": "Raman", "gruneisen_parameter": 2.3, "slope_cm-1_per_GPa": 1.8, "kinetic_energy_and_motion": "Ba 79%, Ir 17%"}, {"frequency_cm-1": 108, "symmetry": "Bu", "allowed_in": "infrared", "gruneisen_parameter": null, "slope_cm-1_per_GPa": null, "kinetic_energy_and_motion": "O 46%, Ir 29%, Ba 25%"}, {"frequency_cm-1": 110, "symmetry": "Ag", "allowed_in": "Raman", "gruneisen_parameter": 2.3, "slope_cm-1_per_GPa": 1.8, "kinetic_energy_and_motion": "Ba 79%"}, {"frequency_cm-1": 111, "symmetry": "Au", "allowed_in": "infrared", "gruneisen_parameter": 1.5, "slope_cm-1_per_GPa": 1.2, "kinetic_energy_and_motion": "Ba 83%"}, {"frequency_cm-1": 114, "symmetry": "Bu", "allowed_in": "infrared", "gruneisen_parameter": 2.5, "slope_cm-1_per_GPa": 2.1, "kinetic_energy_and_motion": "Ba 74%"}, {"frequency_cm-1": 114, "symmetry": "Ag", "allowed_in": "Raman", "gruneisen_parameter": 2.4, "slope_cm-1_per_GPa": 2.0, "kinetic_energy_and_motion": "Ba 57%, O 30%"}, {"frequency_cm-1": 116, "symmetry": "Bg", "allowed_in": "Raman", "gruneisen_parameter": 2.2, "slope_cm-1_per_GPa": 1.9, "kinetic_energy_and_motion": "Ba 53%, Ir 30%, O 17%"}, {"frequency_cm-1": 119, "symmetry": "Au", "allowed_in": "infrared", "gruneisen_parameter": 2.5, "slope_cm-1_per_GPa": 2.1, "kinetic_energy_and_motion": "Ba 62%, Ir 27%"}, {"frequency_cm-1": 119, "symmetry": "Bg", "allowed_in": "Raman", "gruneisen_parameter": 1.9, "slope_cm-1_per_GPa": 1.6, "kinetic_energy_and_motion": "Ba 44%, Ir 44%"}, {"frequency_cm-1": 121, "symmetry": "Ag", "allowed_in": "Raman", "gruneisen_parameter": 2.2, "slope_cm-1_per_GPa": 1.9, "kinetic_energy_and_motion": "Ba 52%, O 38%"}, {"frequency_cm-1": 121, "symmetry": "Bu", "allowed_in": "infrared", "gruneisen_parameter": 1.4, "slope_cm-1_per_GPa": 1.2, "kinetic_energy_and_motion": "Ba 58%, Ir 38%"}, {"frequency_cm-1": 122, "symmetry": "Au", "allowed_in": "infrared", "gruneisen_parameter": -0.1, "slope_cm-1_per_GPa": -0.1, "kinetic_energy_and_motion": "Ir 59%, Ba 28%"}, {"frequency_cm-1": 125, "symmetry": "Bu", "allowed_in": "infrared", "gruneisen_parameter": 1.8, "slope_cm-1_per_GPa": 1.6, "kinetic_energy_and_motion": "Ba 54%, Ir 35%"}, {"frequency_cm-1": 128, "symmetry": "Bg", "allowed_in": "Raman", "gruneisen_parameter": 0.8, "slope_cm-1_per_GPa": 0.7, "kinetic_energy_and_motion": "Ba 82%"}, {"frequency_cm-1": 138, "symmetry": "Au", "allowed_in": "infrared", "gruneisen_parameter": 0.3, "slope_cm-1_per_GPa": 0.3, "kinetic_energy_and_motion": "Ir 59%, Ba 33%"}, {"frequency_cm-1": 142, "symmetry": "Bg", "allowed_in": "Raman", "gruneisen_parameter": 2.0, "slope_cm-1_per_GPa": 2.0, "kinetic_energy_and_motion": "Ba 40%, Ir 36%, O 24%"}, {"frequency_cm-1": 146, "symmetry": "Ag", "allowed_in": "Raman", "gruneisen_parameter": 2.7, "slope_cm-1_per_GPa": 2.8, "kinetic_energy_and_motion": "Ir 41%, Ba 31%, O 28%"}, {"frequency_cm-1": 155, "symmetry": "Ag", "allowed_in": "Raman", "gruneisen_parameter": 0.9, "slope_cm-1_per_GPa": 1.0, "kinetic_energy_and_motion": "Ir 40%, O 37%, Ba 23%"}, {"frequency_cm-1": 160, "symmetry": "Bg", "allowed_in": "Raman", "gruneisen_parameter": 0.7, "slope_cm-1_per_GPa": 0.8, "kinetic_energy_and_motion": "Ir 67%, O 19%"}, {"frequency_cm-1": 178, "symmetry": "Bu", "allowed_in": "infrared", "gruneisen_parameter": 1.44, "slope_cm-1_per_GPa": 1.8, "kinetic_energy_and_motion": "Ir 69%, O 22%"}, {"frequency_cm-1": 182, "symmetry": "Au", "allowed_in": "infrared", "gruneisen_parameter": 1.35, "slope_cm-1_per_GPa": 1.8, "kinetic_energy_and_motion": "Ir 61%, O 35%"}, {"frequency_cm-1": 189, "symmetry": "Bu", "allowed_in": "infrared", "gruneisen_parameter": 1.04, "slope_cm-1_per_GPa": 1.4, "kinetic_energy_and_motion": "Ir 68%, O 29%"}, {"frequency_cm-1": 191, "symmetry": "Bu", "allowed_in": "infrared", "gruneisen_parameter": 1.93, "slope_cm-1_per_GPa": 2.6, "kinetic_energy_and_motion": "Ir 70%, O 19%"}, {"frequency_cm-1": 192, "symmetry": "Ag", "allowed_in": "Raman", "gruneisen_parameter": null, "slope_cm-1_per_GPa": null, "kinetic_energy_and_motion": "Ir 78%, O 15%"}, {"frequency_cm-1": 194, "symmetry": "Au", "allowed_in": "infrared", "gruneisen_parameter": 0.17, "slope_cm-1_per_GPa": 0.2, "kinetic_energy_and_motion": "Ir 77%, O 22%"}, {"frequency_cm-1": 198, "symmetry": "Au", "allowed_in": "infrared", "gruneisen_parameter": -1.57, "slope_cm-1_per_GPa": -2.2, "kinetic_energy_and_motion": "Ir 66%, O 31%"}, {"frequency_cm-1": 212, "symmetry": "Bu", "allowed_in": "infrared", "gruneisen_parameter": null, "slope_cm-1_per_GPa": null, "kinetic_energy_and_motion": "O 78%, Ir 21%"}, {"frequency_cm-1": 217, "symmetry": "Bg", "allowed_in": "Raman", "gruneisen_parameter": 0.59, "slope_cm-1_per_GPa": 0.9, "kinetic_energy_and_motion": "O 92%"}, {"frequency_cm-1": 230, "symmetry": "Au", "allowed_in": "infrared", "gruneisen_parameter": null, "slope_cm-1_per_GPa": null, "kinetic_energy_and_motion": "O 75%, Ir 23%"}, {"frequency_cm-1": 239, "symmetry": "Bu", "allowed_in": "infrared", "gruneisen_parameter": 1.87, "slope_cm-1_per_GPa": 3.2, "kinetic_energy_and_motion": "O 80%, Ir 19%"}, {"frequency_cm-1": 246, "symmetry": "Ag", "allowed_in": "Raman", "gruneisen_parameter": null, "slope_cm-1_per_GPa": null, "kinetic_energy_and_motion": "O 100%"}, {"frequency_cm-1": 248, "symmetry": "Au", "allowed_in": "infrared", "gruneisen_parameter": 1.23, "slope_cm-1_per_GPa": 2.2, "kinetic_energy_and_motion": "O 81%, Ir 19%"}, {"frequency_cm-1": 255, "symmetry": "Bg", "allowed_in": "Raman", "gruneisen_parameter": 1.58, "slope_cm-1_per_GPa": 2.9, "kinetic_energy_and_motion": "O 100%"}, {"frequency_cm-1": 256, "symmetry": "Ag", "allowed_in": "Raman", "gruneisen_parameter": null, "slope_cm-1_per_GPa": null, "kinetic_energy_and_motion": "O 76%, Ir 23%"}, {"frequency_cm-1": 262, "symmetry": "Bu", "allowed_in": "infrared", "gruneisen_parameter": 2.27, "slope_cm-1_per_GPa": 4.3, "kinetic_energy_and_motion": "O 96%"}, {"frequency_cm-1": 269, "symmetry": "Bg", "allowed_in": "Raman", "gruneisen_parameter": 2.25, "slope_cm-1_per_GPa": 4.3, "kinetic_energy_and_motion": "O 100%"}, {"frequency_cm-1": 269, "symmetry": "Bu", "allowed_in": "infrared", "gruneisen_parameter": null, "slope_cm-1_per_GPa": null, "kinetic_energy_and_motion": "O 91%"}, {"frequency_cm-1": 273, "symmetry": "Bu", "allowed_in": "infrared", "gruneisen_parameter": null, "slope_cm-1_per_GPa": null, "kinetic_energy_and_motion": "O 93%"}, {"frequency_cm-1": 284, "symmetry": "Au", "allowed_in": "infrared", "gruneisen_parameter": null, "slope_cm-1_per_GPa": null, "kinetic_energy_and_motion": "O 94%"}, {"frequency_cm-1": 291, "symmetry": "Bg", "allowed_in": "Raman", "gruneisen_parameter": 0.94, "slope_cm-1_per_GPa": 2.0, "kinetic_energy_and_motion": "O 99%"}, {"frequency_cm-1": 294, "symmetry": "Ag", "allowed_in": "Raman", "gruneisen_parameter": 1.23, "slope_cm-1_per_GPa": 2.6, "kinetic_energy_and_motion": "O 98%"}, {"frequency_cm-1": 296, "symmetry": "Au", "allowed_in": "infrared", "gruneisen_parameter": 0.88, "slope_cm-1_per_GPa": 1.9, "kinetic_energy_and_motion": "O 74%, Ir 24%"}, {"frequency_cm-1": 305, "symmetry": "Bg", "allowed_in": "Raman", "gruneisen_parameter": -0.18, "slope_cm-1_per_GPa": -0.4, "kinetic_energy_and_motion": "O 98%"}, {"frequency_cm-1": 325, "symmetry": "Ag", "allowed_in": "Raman", "gruneisen_parameter": null, "slope_cm-1_per_GPa": null, "kinetic_energy_and_motion": "O 99%"}, {"frequency_cm-1": 328, "symmetry": "Bu", "allowed_in": "infrared", "gruneisen_parameter": null, "slope_cm-1_per_GPa": null, "kinetic_energy_and_motion": "O 91%"}, {"frequency_cm-1": 350, "symmetry": "Au", "allowed_in": "infrared", "gruneisen_parameter": null, "slope_cm-1_per_GPa": null, "kinetic_energy_and_motion": "O 90%"}, {"frequency_cm-1": 356, "symmetry": "Au", "allowed_in": "infrared", "gruneisen_parameter": -0.07, "slope_cm-1_per_GPa": -0.2, "kinetic_energy_and_motion": "O 91%"}, {"frequency_cm-1": 359, "symmetry": "Ag", "allowed_in": "Raman", "gruneisen_parameter": -0.03, "slope_cm-1_per_GPa": -0.1, "kinetic_energy_and_motion": "O 92%"}, {"frequency_cm-1": 367, "symmetry": "Bu", "allowed_in": "infrared", "gruneisen_parameter": 0.0, "slope_cm-1_per_GPa": 0.0, "kinetic_energy_and_motion": "O 92%"}, {"frequency_cm-1": 370, "symmetry": "Bg", "allowed_in": "Raman", "gruneisen_parameter": -0.06, "slope_cm-1_per_GPa": -0.2, "kinetic_energy_and_motion": "O 93%"}, {"frequency_cm-1": 437, "symmetry": "Bu", "allowed_in": "infrared", "gruneisen_parameter": 0.66, "slope_cm-1_per_GPa": 2.1, "kinetic_energy_and_motion": "O 93%; stretches Ir–O"}, {"frequency_cm-1": 438, "symmetry": "Bg", "allowed_in": "Raman", "gruneisen_parameter": 0.43, "slope_cm-1_per_GPa": 1.4, "kinetic_energy_and_motion": "O 93%; stretches Ir–O"}, {"frequency_cm-1": 467, "symmetry": "Au", "allowed_in": "infrared", "gruneisen_parameter": 1.13, "slope_cm-1_per_GPa": 3.8, "kinetic_energy_and_motion": "O 94%; stretches Ir–O"}, {"frequency_cm-1": 471, "symmetry": "Ag", "allowed_in": "Raman", "gruneisen_parameter": 1.12, "slope_cm-1_per_GPa": 3.8, "kinetic_energy_and_motion": "O 95%; stretches Ir–O"}, {"frequency_cm-1": 481, "symmetry": "Bu", "allowed_in": "infrared", "gruneisen_parameter": 1.2, "slope_cm-1_per_GPa": 4.2, "kinetic_energy_and_motion": "O 89%; stretches Ir–O"}, {"frequency_cm-1": 482, "symmetry": "Bg", "allowed_in": "Raman", "gruneisen_parameter": 1.26, "slope_cm-1_per_GPa": 4.4, "kinetic_energy_and_motion": "O 90%; stretches Ir–O"}, {"frequency_cm-1": 491, "symmetry": "Au", "allowed_in": "infrared", "gruneisen_parameter": 1.05, "slope_cm-1_per_GPa": 3.7, "kinetic_energy_and_motion": "O 94%; stretches Ir–O"}, {"frequency_cm-1": 507, "symmetry": "Bu", "allowed_in": "infrared", "gruneisen_parameter": 1.38, "slope_cm-1_per_GPa": 5.0, "kinetic_energy_and_motion": "O 94%; stretches Ir–O"}, {"frequency_cm-1": 510, "symmetry": "Ag", "allowed_in": "Raman", "gruneisen_parameter": 1.01, "slope_cm-1_per_GPa": 3.7, "kinetic_energy_and_motion": "O 94%; stretches Ir–O"}, {"frequency_cm-1": 525, "symmetry": "Bg", "allowed_in": "Raman", "gruneisen_parameter": 0.97, "slope_cm-1_per_GPa": 3.7, "kinetic_energy_and_motion": "O 93%; stretches Ir–O"}, {"frequency_cm-1": 549, "symmetry": "Au", "allowed_in": "infrared", "gruneisen_parameter": 2.09, "slope_cm-1_per_GPa": 8.2, "kinetic_energy_and_motion": "O 92%; stretches Ir–O"}, {"frequency_cm-1": 558, "symmetry": "Ag", "allowed_in": "Raman", "gruneisen_parameter": 1.81, "slope_cm-1_per_GPa": 7.2, "kinetic_energy_and_motion": "O 95%; stretches Ir–O"}, {"frequency_cm-1": 561, "symmetry": "Bg", "allowed_in": "Raman", "gruneisen_parameter": 1.94, "slope_cm-1_per_GPa": 7.8, "kinetic_energy_and_motion": "O 99%; stretches Ir–O"}, {"frequency_cm-1": 568, "symmetry": "Bu", "allowed_in": "infrared", "gruneisen_parameter": 2.08, "slope_cm-1_per_GPa": 8.5, "kinetic_energy_and_motion": "O 97%; stretches Ir–O"}, {"frequency_cm-1": 571, "symmetry": "Bu", "allowed_in": "infrared", "gruneisen_parameter": 2.17, "slope_cm-1_per_GPa": 8.9, "kinetic_energy_and_motion": "O 96%; stretches Ir–O"}, {"frequency_cm-1": 574, "symmetry": "Au", "allowed_in": "infrared", "gruneisen_parameter": 2.05, "slope_cm-1_per_GPa": 8.4, "kinetic_energy_and_motion": "O 95%; stretches Ir–O"}, {"frequency_cm-1": 585, "symmetry": "Au", "allowed_in": "infrared", "gruneisen_parameter": 2.09, "slope_cm-1_per_GPa": 8.8, "kinetic_energy_and_motion": "O 96%; stretches Ir–O"}, {"frequency_cm-1": 590, "symmetry": "Ag", "allowed_in": "Raman", "gruneisen_parameter": 0.77, "slope_cm-1_per_GPa": 3.2, "kinetic_energy_and_motion": "O 96%; stretches Ir–O"}, {"frequency_cm-1": 592, "symmetry": "Bu", "allowed_in": "infrared", "gruneisen_parameter": 2.15, "slope_cm-1_per_GPa": 9.2, "kinetic_energy_and_motion": "O 95%; stretches Ir–O"}, {"frequency_cm-1": 595, "symmetry": "Ag", "allowed_in": "Raman", "gruneisen_parameter": 2.23, "slope_cm-1_per_GPa": 9.5, "kinetic_energy_and_motion": "O 99%; stretches Ir–O"}, {"frequency_cm-1": 605, "symmetry": "Bg", "allowed_in": "Raman", "gruneisen_parameter": 2.29, "slope_cm-1_per_GPa": 9.9, "kinetic_energy_and_motion": "O 99%; stretches Ir–O"}, {"frequency_cm-1": 606, "symmetry": "Au", "allowed_in": "infrared", "gruneisen_parameter": 0.93, "slope_cm-1_per_GPa": 4.0, "kinetic_energy_and_motion": "O 98%; stretches Ir–O"}, {"frequency_cm-1": 609, "symmetry": "Ag", "allowed_in": "Raman", "gruneisen_parameter": 2.32, "slope_cm-1_per_GPa": 10.1, "kinetic_energy_and_motion": "O 99%; stretches Ir–O"}, {"frequency_cm-1": 612, "symmetry": "Bg", "allowed_in": "Raman", "gruneisen_parameter": 2.34, "slope_cm-1_per_GPa": 10.3, "kinetic_energy_and_motion": "O 99%; stretches Ir–O"}], "bulk_modulus_GPa": 139, "percent_change_of_axes_for_1_percent_of_volume": {"a": 0.4, "b": 0.28, "c": 0.33}}, "structure": {"cell": {"a": 5.76, "b": 9.903, "c": 14.415, "beta": 91.91}, "sites": [["Ba", "4e", 0, 0.0039, 0.25], ["Ba", "8f", 0.0099, 0.3335, 0.5937], ["Ir", "4a", 0, 0, 0], ["Ir", "8f", 0.0102, 0.335, 0.1546], ["O", "4e", 0, 0.4858, 0.25], ["O", "8f", 0.0465, 0.1551, 0.0872], ["O", "8f", 0.2021, 0.0888, 0.9076], ["O", "8f", 0.2197, 0.4098, 0.4428], ["O", "8f", 0.2765, 0.2367, 0.7425]], "relaxed_in": "r²SCAN", "starting_structure": "a measured one from the Crystallography Open Database"}, "ground_state": {"method": "r²SCAN", "program": "dft", "energy_above_hull_meV_per_atom": 36, "magnetic_order": "ferromagnetic"}, "notes_on_the_results": {"notes": ["The lines at 38, 40, 65, 77, 78, 80, 88, 94, 108, 192, 212, 230, 246, 256, 269, 273, 284, 325, 328 and 350 cm⁻¹ move too unevenly on the two sides to have a single slope. Squeezing and stretching give Grüneisen parameters of 1.62 and −12.29 at 38 cm⁻¹; 17.91 and −2.89 at 40 cm⁻¹; 4.52 and 2.04 at 65 cm⁻¹; 7.61 and 1.53 at 77 cm⁻¹; 5.64 and 2.45 at 78 cm⁻¹; 9.78 and −0.32 at 80 cm⁻¹; 3.36 and 0.66 at 88 cm⁻¹; 5.33 and 2.81 at 94 cm⁻¹; 4.38 and 0.94 at 108 cm⁻¹; −5.95 and −3.40 at 192 cm⁻¹; 4.56 and 1.95 at 212 cm⁻¹; 1.78 and 0.95 at 230 cm⁻¹; 2.53 and 1.30 at 246 cm⁻¹; −1.59 and −0.02 at 256 cm⁻¹; −1.34 and −0.12 at 269 cm⁻¹; −0.81 and 0.19 at 273 cm⁻¹; −0.85 and 0.07 at 284 cm⁻¹; −1.51 and −0.51 at 325 cm⁻¹; 0.05 and 0.52 at 328 cm⁻¹; −0.53 and 0.28 at 350 cm⁻¹. Any other figure for such a line is the mean of the two sides', and counts as no value.", "If it's really a metal, free electrons largely hide the infrared lines.", "A separate calculation of its harmonic spectrum, by frozen waves, found no imaginary mode at its own wavevectors.", "The remaining notes are on the crystal's structure and ground state.", "The crystal lies 36 meV per atom above another structure of this formula, one from our own calculations in space group Pnma.", "Spin–orbit coupling takes the ground state's density of states at the Fermi level from 0.40 to 0.48 per eV per atom.", "Spin–orbit coupling takes the ground state's largest spin moment from 0.64 to 0.29 μB."]}, "run_times": {"this_property": ["r²SCAN relaxation in a fixed cell, 9 runs (30 atoms, 252 k-points, spin-polarised): from 2.6 min (4 steps) to 13 min (7 steps) on 16 vCPUs (AMD EPYC), summing to 38 min.", "r²SCAN finite-difference Γ-point phonons with their ground state, 3 runs (30 atoms, 252 k-points, spin-polarised): 2.4 to 5.5 h each on 16 vCPUs, summing to 11 h.", "Together these used 185 vCPU-hours."]}}